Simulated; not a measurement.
{"formula": "RbLiMn2Br6", "space_group": "C2/c", "property": "relaxed structure and formation energy", "method": {"name": "r²SCAN+U+rVV10 (U = 1.7 eV on Mn)", "program": "dft", "known_error": "On oxides and halides with a U in our tests, it missed measured formation enthalpies by 0.03 eV per atom and volumes by 2% on average. Its competing phases and elements may have used any of our builds. Put on one zero, their energies agreed within 0.13 meV per atom in nine of ten, but about one magnetic run in fifty ended in another state."}, "notes": ["A learned potential took the relaxation's first steps, and DFT finished it. No distortion of lower symmetry was looked for, except any that an order of spins or orbitals brings, so the crystal may be unstable against one.", "The hull is built from a list of measured and predicted phases of these elements, in the same method. Most of those were relaxed by a learned potential and then loosely by DFT, which in a few left the potential's cell as it was.", "The energies of the metals with a U, and of O₂, F₂ and Cl₂, each have a shift that is fitted to measured formation enthalpies.", "A label such as Br1 counts that element's sites, in the structure's order.", "The formation energy is relative to bcc Rb, bcc Li, Mn's fitted energy and solid Br₂.", "Our list of phases has no other structure of this formula, so none was compared.", "In our tests on five chlorides and bromides, the gap in r²SCAN with a U was up to 1.5 eV too narrow.", "r²SCAN+U+rVV10 can choose the wrong magnetic order, or give one to a crystal that really has none."], "caution": "Some of these results are doubtful; see the notes after them.", "structure": {"cell": {"a": 14.198, "b": 12.546, "c": 7.924, "beta": 112.14}, "sites": [["Rb", "4e", 0, 0.1657, 0.25], ["Li", "4e", 0, 0.8219, 0.25], ["Mn", "8f", 0.1886, 0.4362, 0.1972], ["Br", "8f", 0.1253, 0.2723, 0.0144], ["Br", "8f", 0.1212, 0.0557, 0.6665], ["Br", "8f", 0.1315, 0.41, 0.4683]], "relaxed_in": "r²SCAN+U+rVV10 (U = 1.7 eV on Mn)", "before_relaxation": {"source": "a calculated one from the Alexandria database", "space_group": "C2/c", "cell": {"a": 14.26, "b": 14.3, "c": 8.036, "beta": 111.57}, "sites": [["Rb", "4e", 0, 0.1238, 0.25], ["Li", "4e", 0, 0.7892, 0.25], ["Mn", "8f", 0.1908, 0.4254, 0.1838], ["Br", "8f", 0.1129, 0.2746, 0.0508], ["Br", "8f", 0.1204, 0.0845, 0.6959], ["Br", "8f", 0.1399, 0.4421, 0.4584]]}}, "values": {"formation_energy_eV_per_atom": -1.421, "energy_above_hull_meV_per_atom": 97, "band_gap_eV": 4.12, "gap_is_direct": false, "least_direct_gap_eV": 4.14, "density_g_per_cm3": 3.46, "volume_Å3_per_atom": 32.68, "magnetic_order": "antiferromagnetic", "kind_of_order_is_decided_in_this_method": true, "net_moment_μB_per_formula_unit": 0.0, "dimensions_of_bonding": 3, "is_polar": false, "nearest_neighbours_Å": {"Li–Br": 2.48, "Mn–Br": 2.48, "Rb–Br": 3.31}, "neighbours": {"Rb": "8 Br at 3.31 to 3.67 Å", "Li": "4 Br (2 at 2.48 and 2 at 2.57 Å) [LiBr₄ tetrahedron, angles 100 to 123°]", "Mn": "4 Br at 2.48 to 2.59 Å [MnBr₄ tetrahedron, angles 103 to 125°]", "Br1": "1 Li at 2.48 Å, 1 Mn at 2.48 Å and 1 Rb at 3.31 Å", "Br2": "1 Mn at 2.50 Å, 1 Li at 2.57 Å and 2 Rb at 3.39 and 3.46 Å", "Br3": "2 Mn at 2.56 and 2.59 Å (112° apart) and 1 Rb at 3.67 Å"}, "shortest_distances_of_other_pairs_Å": {"Rb–Li": 3.96}, "lowest_mixture_of_other_formulas": [{"formula": "RbMnBr3", "space_group": "Pnma", "share_of_atoms": 0.5, "formation_energy_eV_per_atom": -1.585, "structure_is_by_analogy": true}, {"formula": "Li2MnBr4", "space_group": "Cmmm", "share_of_atoms": 0.35, "formation_energy_eV_per_atom": -1.532, "structure_is_from": "the Materials Project"}, {"formula": "MnBr2", "space_group": "P-3m1", "share_of_atoms": 0.15, "formation_energy_eV_per_atom": -1.26}], "energy_above_that_mixture_meV_per_atom": 97}, "notes_on_the_results": {"notes": ["The crystal's relaxation moved far from the starting structure.", "Through its 4 Br, Li shares corners with 4 Mn. Through its 4 Br, Mn shares corners with 2 Li and 2 Mn (Mn–Br–Mn 112°). That count leaves out Rb.", "Occupations of the d shells' natural orbitals, out of 1 for each spin, with U = 1.7 eV on Mn: Mn, majority 1.00 × 4, 0.99 and minority 0.08, 0.07, 0.06, 0.04, 0.03.", "The band gap is indirect, from the zone-boundary point k = (0.5, 0.5, 0) to Γ. The least direct gap lies at Γ. Here k is in the reciprocal axes of the conventional cell."]}, "run_times": {"relaxation_and_ground_state": ["The learned potential PET-OMat, first guess at the structure, which DFT may not use (20 atoms): 12 s on 4 vCPUs (AMD EPYC).", "r²SCAN+U+rVV10 single point, 17 runs (spin-polarised): from 6 s (20 atoms, 12 k-points) to 45 s (40 atoms, 12 k-points, light settings) on 16 vCPUs (Intel Xeon), summing to 4.8 min.", "r²SCAN+U+rVV10 relaxation, 2 runs (20 atoms, spin-polarised): 21 s (18 k-points, 2 steps) and 34 s (12 k-points, 9 steps) on 16 vCPUs (Intel Xeon).", "r²SCAN+U+rVV10 single point with band energies, 2 runs (20 atoms, 60 k-points, spin-polarised): 62 s (bands at 51 k-points) and 88 s (bands at 96 k-points) on 16 vCPUs (Intel Xeon).", "Together these used 2.2 vCPU-hours."]}}